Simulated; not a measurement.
{"material": "amorphous Nb₀.₉Hf₀.₁O₂.₄₅ on monolayer MoS₂", "family": "amorphous insulators on monolayer channels", "design": {"channel": "MoS2", "host": "Nb", "guest": "Hf", "share": 0.1, "nitrogen": 0}, "what": "one cell of amorphous Nb₀.₉Hf₀.₁O₂.₄₅", "formula": "Hf3Nb26O71", "method": "Quenched from the melt with the learned potential PET-MAD, which also gave the vibrations, and relaxed with its cell in r²SCAN (our DFT code). The gap with vibrations is from one snapshot, so its difference from the gap at rest is noisy. A gap is at Γ. It passes over one filled level for every 20 anions, and up to as many empty ones that are spread over fewer than ten atoms. The number of empty levels that are passed over is 1 in r²SCAN, 0 in HSE06, and in dielectric-dependent PBE0 0 at rest and 1 in the snapshot. So those four gaps may not all end on the same level. With no empty level passed over in each, and the same filled ones, the gaps would be 3.45, 4.49, 5.11 and 4.89 eV. Our DFT code is version 0.2.0, and VASP is version 6.6.1, in our patched build r10. PET-MAD gives forces in two ways, as the gradient of its energy and by a quicker direct prediction, which needn't agree with it. This cell was quenched with the gradient, and the glasses in the method's own check against measurements with the direct forces. The optical permittivity is from r²SCAN in VASP.", "check_against_measurements": {"summary": "This method failed its check, against 20 barriers for holes by photoemission on MoS₂ and WS₂ of one or more layers. A change of insulator was 1.31 eV off (root mean square), where 0.5 was allowed and predicting no change gives 1.28. The values were 1.0 eV off, and the worst, one each of TiO₂ and ZnO, 2.5 eV. Three changes of channel on silica were 0.95 eV off, against 0.57. Six conduction edges by internal photoemission were from 0.4 eV too low to 1.4 eV too high. These figures are from before hydrogen was tethered to the anions in the melt. The channel's gap, which the barrier for electrons subtracts, is unchecked, as are the density, the permittivity and the bonds.", "properties": {}}, "caveats": ["By our own rule, a cell is partly crystallised if its cations' strongest Bragg peak is over half a perfect crystal's. Glassy ones have 0.15 to 0.4 of it, and some lie between.", "The hybrid's gaps of these glasses can miss those of real films by about 2 eV either way. Silica's is 9.9 eV against a measured 8.9 (Afanas'ev and Stesmans, 2000)."], "quench_ps": 13.8, "partly_crystallised": false, "density_g_cm3": 4.254, "optical_permittivity_zz": 4.281, "gap_ev": {"r2scan": 3.608, "hse06": 4.491, "dielectric_dependent_pbe0": 5.109, "dielectric_dependent_pbe0_with_vibrations": 5.098}, "cations": {"Hf": {"anions_around": 6.0, "median_bond_angstrom": 2.067}, "Nb": {"anions_around": 5.231, "median_bond_angstrom": 1.922}}, "largest_force_left_ev_angstrom": 0.06, "structure_from_learned_potential": {"lattice_angstrom": [[11.768, 0.0, 0.0], [0.0, 11.768, 0.0], [0.0, 0.0, 11.768]], "sites_fractional": [["O", 0.5114, 0.169, 0.7229], ["Nb", 0.1631, 0.5586, 0.5697], ["O", 0.7776, 0.4616, 0.3209], ["O", 0.783, 0.5111, 0.9157], ["Nb", 0.032, 0.3148, 0.3065], ["O", 0.1155, 0.7975, 0.2652], ["O", 0.3789, 0.4374, 0.3214], ["Nb", 0.8609, 0.1802, 0.117], ["O", 0.3506, 0.2128, 0.2866], ["O", 0.7873, 0.6917, 0.0423], ["Nb", 0.399, 0.3059, 0.9647], ["O", 0.3836, 0.1486, 0.9197], ["O", 0.9501, 0.9789, 0.8645], ["O", 0.7924, 0.0596, 0.047], ["O", 0.4132, 0.9604, 0.7038], ["Nb", 0.6396, 0.6703, 0.0925], ["Nb", 0.0682, 0.0572, 0.9366], ["Nb", 0.2386, 0.691, 0.2803], ["O", 0.7871, 0.8451, 0.8405], ["Nb", 0.3179, 0.3315, 0.4157], ["O", 0.1619, 0.2893, 0.389], ["O", 0.9093, 0.3151, 0.4083], ["O", 0.0971, 0.3607, 0.1513], ["Hf", 0.779, 0.0307, 0.8719], ["O", 0.9905, 0.3697, 0.8626], ["O", 0.3371, 0.9922, 0.1308], ["O", 0.2159, 0.5602, 0.1967], ["O", 0.5801, 0.7684, 0.2014], ["O", 0.1624, 0.4943, 0.746], ["O", 0.4697, 0.367, 0.8431], ["O", 0.7517, 0.3795, 0.7463], ["O", 0.511, 0.2849, 0.0779], ["Nb", 0.4255, 0.9256, 0.5418], ["O", 0.4135, 0.9836, 0.3825], ["O", 0.0099, 0.4807, 0.3123], ["O", 0.0161, 0.93, 0.4371], ["O", 0.5348, 0.4234, 0.6244], ["O", 0.8836, 0.6657, 0.7725], ["O", 0.8111, 0.1994, 0.8613], ["O", 0.5967, 0.5242, 0.1366], ["Nb", 0.7355, 0.3117, 0.3646], ["Nb", 0.1692, 0.6532, 0.8297], ["Hf", 0.4989, 0.4043, 0.1991], ["O", 0.8704, 0.8215, 0.6029], ["O", 0.2868, 0.7346, 0.8958], ["O", 0.6112, 0.0329, 0.877], ["O", 0.5843, 0.3288, 0.3229], ["O", 0.0554, 0.7545, 0.8442], ["Nb", 0.8967, 0.5315, 0.4138], ["Nb", 0.7579, 0.6614, 0.8725], ["O", 0.2676, 0.4402, 0.5296], ["O", 0.3612, 0.4327, 0.0857], ["O", 0.5622, 0.0237, 0.5437], ["O", 0.2853, 0.7657, 0.1257], ["O", 0.0114, 0.5337, 0.542], ["O", 0.8898, 0.6826, 0.3905], ["O", 0.7635, 0.2063, 0.251], ["Nb", 0.9258, 0.8247, 0.7486], ["Nb", 0.6795, 0.4828, 0.6563], ["O", 0.6616, 0.6133, 0.7426], ["O", 0.4119, 0.2553, 0.5196], ["O", 0.8918, 0.9035, 0.2657], ["Hf", 0.8482, 0.8516, 0.4285], ["O", 0.0611, 0.31, 0.6401], ["O", 0.2686, 0.8902, 0.531], ["O", 0.8216, 0.3214, 0.0523], ["O", 0.6863, 0.8081, 0.4082], ["Nb", 0.551, 0.7334, 0.3654], ["O", 0.9952, 0.1709, 0.0193], ["O", 0.1577, 0.1054, 0.5658], ["O", 0.1925, 0.6385, 0.4308], ["O", 0.7059, 0.2436, 0.5127], ["O", 0.0596, 0.9783, 0.1034], ["O", 0.4868, 0.788, 0.5203], ["Nb", 0.7042, 0.0882, 0.5615], ["O", 0.194, 0.6837, 0.6661], ["O", 0.5769, 0.5903, 0.3801], ["Nb", 0.3252, 0.0564, 0.2729], ["O", 0.4415, 0.9077, 0.9382], ["Nb", 0.1298, 0.3235, 0.7662], ["O", 0.291, 0.2915, 0.7225], ["O", 0.1199, 0.1632, 0.8331], ["O", 0.5958, 0.6899, 0.9454], ["O", 0.2354, 0.3419, 0.9491], ["O", 0.0563, 0.9107, 0.687], ["Nb", 0.125, 0.9634, 0.5538], ["Nb", 0.0435, 0.9387, 0.2527], ["Nb", 0.44, 0.2975, 0.6775], ["Nb", 0.4638, 0.0353, 0.8373], ["O", 0.1382, 0.5577, 0.9664], ["Nb", 0.1946, 0.4527, 0.0705], ["O", 0.7919, 0.0158, 0.4601], ["O", 0.9807, 0.1763, 0.237], ["O", 0.1997, 0.957, 0.936], ["O", 0.7675, 0.0475, 0.6981], ["O", 0.1769, 0.032, 0.3145], ["Nb", 0.3058, 0.8638, 0.0078], ["O", 0.7766, 0.5043, 0.5366], ["Nb", 0.8403, 0.3519, 0.8896], ["O", 0.3825, 0.7302, 0.3242]]}, "structure_after_r2scan": {"lattice_angstrom": [[12.281, -0.128, -0.089], [-0.128, 11.332, 0.213], [-0.089, 0.213, 11.47]], "sites_fractional": [["O", 0.5153, 0.1739, 0.7282], ["Nb", 0.1514, 0.5388, 0.5851], ["O", 0.7902, 0.4692, 0.2886], ["O", 0.7813, 0.4972, 0.9089], ["Nb", 0.035, 0.3152, 0.3111], ["O", 0.1297, 0.8051, 0.2907], ["O", 0.3938, 0.4487, 0.3321], ["Nb", 0.8722, 0.1698, 0.1246], ["O", 0.3582, 0.2318, 0.2796], ["O", 0.7692, 0.6702, 0.0453], ["Nb", 0.3791, 0.3003, 0.9529], ["O", 0.3762, 0.1355, 0.9092], ["O", 0.9388, 0.9718, 0.8655], ["O", 0.7994, 0.047, 0.0562], ["O", 0.4364, 0.9506, 0.7116], ["Nb", 0.6244, 0.6471, 0.0852], ["Nb", 0.0609, 0.0469, 0.9341], ["Nb", 0.2433, 0.6859, 0.293], ["O", 0.7812, 0.836, 0.8412], ["Nb", 0.3168, 0.3504, 0.4308], ["O", 0.1679, 0.3127, 0.3903], ["O", 0.9151, 0.3211, 0.4083], ["O", 0.0935, 0.3493, 0.1504], ["Hf", 0.7719, 0.0207, 0.88], ["O", 0.9955, 0.3716, 0.8422], ["O", 0.3243, 0.0064, 0.1274], ["O", 0.2198, 0.5502, 0.2047], ["O", 0.5732, 0.7461, 0.1976], ["O", 0.1836, 0.4999, 0.7633], ["O", 0.4588, 0.3791, 0.8421], ["O", 0.7605, 0.3746, 0.7327], ["O", 0.482, 0.2591, 0.0696], ["Nb", 0.4288, 0.9337, 0.5434], ["O", 0.4118, 0.9878, 0.3741], ["O", 0.0121, 0.4867, 0.2977], ["O", 0.0134, 0.9417, 0.442], ["O", 0.5394, 0.4149, 0.6179], ["O", 0.8852, 0.6635, 0.779], ["O", 0.8191, 0.1916, 0.8595], ["O", 0.5734, 0.4979, 0.1293], ["Nb", 0.7425, 0.3265, 0.3554], ["Nb", 0.1628, 0.6639, 0.8324], ["Hf", 0.478, 0.37, 0.2022], ["O", 0.8682, 0.8307, 0.6015], ["O", 0.2795, 0.7467, 0.8898], ["O", 0.6132, 0.0348, 0.9027], ["O", 0.5963, 0.3221, 0.3132], ["O", 0.0513, 0.7625, 0.8544], ["Nb", 0.905, 0.5374, 0.4009], ["Nb", 0.752, 0.655, 0.8684], ["O", 0.2921, 0.4497, 0.5519], ["O", 0.3486, 0.4203, 0.0817], ["O", 0.5582, 0.0378, 0.5327], ["O", 0.2694, 0.7666, 0.1273], ["O", 0.0053, 0.5423, 0.5344], ["O", 0.8876, 0.6944, 0.3823], ["O", 0.7784, 0.2095, 0.2527], ["Nb", 0.9246, 0.8258, 0.751], ["Nb", 0.6866, 0.4697, 0.6315], ["O", 0.6801, 0.6017, 0.7198], ["O", 0.3965, 0.2428, 0.5257], ["O", 0.9038, 0.9131, 0.2604], ["Hf", 0.8446, 0.8643, 0.4233], ["O", 0.1032, 0.3628, 0.6237], ["O", 0.2743, 0.9202, 0.5449], ["O", 0.8465, 0.3166, 0.051], ["O", 0.6862, 0.8167, 0.3997], ["Nb", 0.5546, 0.7327, 0.3711], ["O", 0.0, 0.1618, 0.0196], ["O", 0.1377, 0.1265, 0.5705], ["O", 0.1972, 0.6167, 0.4377], ["O", 0.7096, 0.2591, 0.516], ["O", 0.0738, 0.9707, 0.1036], ["O", 0.4855, 0.7925, 0.5197], ["Nb", 0.6983, 0.0964, 0.5592], ["O", 0.1575, 0.686, 0.6606], ["O", 0.5863, 0.5911, 0.4158], ["Nb", 0.3222, 0.0699, 0.2722], ["O", 0.4381, 0.9004, 0.9547], ["Nb", 0.1426, 0.3215, 0.7719], ["O", 0.2933, 0.2823, 0.7399], ["O", 0.104, 0.1608, 0.8189], ["O", 0.5952, 0.6726, 0.9273], ["O", 0.2192, 0.3357, 0.9446], ["O", 0.0538, 0.9163, 0.6874], ["Nb", 0.1255, 0.9766, 0.5555], ["Nb", 0.0523, 0.9449, 0.2616], ["Nb", 0.4382, 0.3003, 0.68], ["Nb", 0.4736, 0.0295, 0.8479], ["O", 0.1328, 0.5612, 0.9731], ["Nb", 0.1913, 0.4507, 0.0761], ["O", 0.7866, 0.0287, 0.4583], ["O", 0.9885, 0.1618, 0.2494], ["O", 0.1964, 0.9646, 0.9245], ["O", 0.7474, 0.0449, 0.7031], ["O", 0.1826, 0.0452, 0.3266], ["Nb", 0.297, 0.874, 0.0116], ["O", 0.7802, 0.4863, 0.505], ["Nb", 0.8533, 0.3482, 0.8808], ["O", 0.3842, 0.7228, 0.328]]}, "run_times": ["r²SCAN and HSE06 on the channel in our DFT code, 2 runs (3 to 12 atoms): 8 to 30 s each on 16 vCPUs (AMD EPYC, Intel Xeon).", "melt and quench of the film with PET-MAD, 16 runs (119 atoms): 1,902 to 2,332 s each on 4 vCPUs (AMD EPYC).", "relaxation of the sheet on the film with PET-MAD and D3, 16 runs (155 atoms): 272 to 881 s each on 4 vCPUs (AMD EPYC, Intel Xeon).", "r²SCAN+rVV10 relaxation of the stack in our DFT code, 16 runs (155 atoms): 71 to 237 s each on 16 vCPUs (AMD EPYC, Intel Xeon).", "melt, quench and vibrations of the glass with PET-MAD, on its energy's gradient, 6 runs (100 atoms): 2,597 to 3,628 s each on 4 vCPUs (AMD EPYC, Intel Xeon).", "r²SCAN relaxation of the glass in our DFT code, 6 runs (100 atoms): 145 to 1,783 s each on 16 vCPUs (AMD EPYC, Intel Xeon).", "levels of the glass in our DFT code, once with HSE06 and twice with dielectric-dependent PBE0, 6 runs (100 atoms): 257 to 800 s each on 16 vCPUs (AMD EPYC, Intel Xeon)."]}